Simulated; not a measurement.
{"formula": "In5Ga4", "space_group": "C2/m", "property": "optical response and colour of a metal", "method": {"name": "r²SCAN", "program": "dft", "known_error": "In our tests on 21 metals, its reflectance near 633 nm missed the measured one by 4 percentage points in the median, but by 19 to 28 in copper, TiN and AuAl₂, and in an earlier test by 38 in VN."}, "notes": ["The spectrum is that of independent particles, without local fields or spin–orbit coupling. The free electrons' damping isn't calculated, but taken as 0.1 eV. The transitions between bands are smeared by 0.1 eV, and their lifetimes, which would smooth peaks and dips, are left out.", "A reflectance is a flat surface's at normal incidence, and the colour is that of its mirror reflection in daylight. They and ε are means over polarisations. The film is free-standing and has that mean ε, and the sunlight is AM1.5G. The sphere is far smaller than the wavelength, and a value for a range is a mean over photon energy.", "The lowest plasmon is taken as the first energy at which ε₁ rises through zero with an ε₂ under 2, or under 5 if that zero is sharp. The strongest peak of energy loss can lie far higher. Over 8 eV ε₁ often grazes zero, so the plasmon can be many eV wide, and another zero could have counted. Its energy hasn't been tested against measurement."], "structure": {"cell": {"a": 11.94, "b": 4.256, "c": 9.638, "beta": 121.17}, "sites": [["In", "2a", 0, 0, 0], ["In", "4i", 0.1285, 0, 0.3907], ["In", "4i", 0.2453, 0, 0.8426], ["Ga", "4i", 0.3738, 0, 0.3997], ["Ga", "4i", 0.4511, 0, 0.1808]], "relaxed_in": "r²SCAN", "starting_structure": "a calculated one from the Alexandria database"}, "values": {"unscreened_plasma_energy_of_free_electrons_eV": 7.14, "least_unscreened_plasma_energy_over_polarisations_eV": 6.05, "polarisation_of_plasmon_and_onset": "in the direction in which the crystal conducts best", "lowest_plasmon_eV": 11.85, "interband_onset_eV": null, "reflectance_percent": {"450 nm": 87, "550 nm": 86, "633 nm": 85, "650 nm": 85}, "permittivity_at_633_nm": {"ε1": -40, "ε2": 26}, "interband_ε2": {"0.5 eV": 181, "0.75 eV": 138, "1 eV": 92, "1.25 eV": 65, "1.5 eV": 46, "2 eV": 24, "3 eV": 6.9, "5 eV": 1.6}, "plasmonic_quality_−ε1/ε2_at_633_nm": 1.5, "colour_CIELAB": {"L*": 94, "a*": 0, "b*": -1, "C*": 1}, "sunlight_absorbed_by_an_opaque_piece_percent": 14, "daylight_through_a_10_nm_film_percent": 11, "width_of_hyperbolic_range_eV": 0.0, "absorption_of_a_small_sphere_in_water_um2_per_um3": {"400 to 700 nm": 4.4, "700 to 1350 nm": 1.3}, "mean_interband_ε2_from_800_to_2500_nm": 99}, "ground_state": {"method": "r²SCAN", "program": "dft", "energy_above_hull_meV_per_atom": 71, "magnetic_order": "none"}, "notes_on_the_results": {"notes": ["The free electrons' plasma energy is 7.14 eV (7.9 at 15° from c, 7.3 along b and 6.1 at 16° from a). The plasmon is given for light polarised in the direction in which the crystal conducts best. With the transitions between bands, the lowest plasmon lies at 11.85 eV, where that polarisation's ε₁ rises through zero and ε₂, with the free electrons' part, is 0.10.", "For light polarised in the direction in which the crystal conducts best, the ε₂ of the transitions between bands is already over 1 at 0.3 eV, the lowest energy that is looked at, so no onset is given. A clear window, in which it stays under 1 just above the plasmon, is looked for only where the plasmon lies under 5 eV.", "At 633 nm, depending on the polarisation, the reflectance runs from 82 to 91%, a contrast of 10 points by the unrounded values.", "The absorption of a small sphere of it in water has no strong, clear peak between 0.5 and 5 eV, but rises to 72 μm² per μm³ by 5 eV. The sphere's plasmon needs ε₁ near −3.5 and a small ε₂."]}, "run_times": {"this_property": ["r²SCAN single point with independent-particle optics (9 atoms, 300 k-points, 119 bands, k·p interpolation between the k-points): 2.3 min on 4 vCPUs (AMD EPYC)."]}}